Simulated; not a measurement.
{"formula": "RbNa2BiF6", "space_group": "R3", "property": "Bader charges", "method": {"name": "r²SCAN, with Bader's analysis of the density", "program": "our DFT code", "known_error": "In our tests on over 100 crystals, our DFT code's and VASP's mean charges of an element differed by 0.01 e in the median, and by about 0.3 e at most, in perchlorates, where our DFT code's match a calculation with all the electrons."}, "notes": ["A Bader charge is not an oxidation state: in a salt it's usually smaller, and in an alloy it also counts how the atoms share the space.", "Our own script averages the atoms' charges, and gives any maximum of the density on a bond between two like atoms of a non-metal or metalloid to those atoms.", "The values leave out spin–orbit coupling.", "The remaining notes are on the crystal's structure and ground state.", "Without spin–orbit coupling, the gap in r²SCAN of a compound of Pb, Bi or Po can be far wider than the real one, as it is in PbTe and Bi₂Te₃.", "With spin–orbit coupling a gap in r²SCAN is usually too narrow, so it needn't be nearer the real one than the gap without."], "structure": {"cell": {"a": 6.12, "c": 15.097}, "sites": [["Rb", "3a", 0, 0, 0], ["Na", "3a", 0, 0, 0.2307], ["Na", "3a", 0, 0, 0.7443], ["Bi", "3a", 0, 0, 0.526], ["F", "9b", 0.0327, 0.3322, 0.8164], ["F", "9b", 0.1232, 0.7416, 0.2953]], "relaxed_in": "r²SCAN", "starting_structure": "a calculated one from the Alexandria database"}, "values": {"mean_charges_e": {"Rb": 0.91, "Na": 0.9, "Bi": 2.19, "F": -0.82}, "mean_basin_volumes_Å3": {"Rb": 25.5, "Na": 8.1, "Bi": 20.3, "F": 16.9}}, "ground_state": {"method": "r²SCAN", "program": "our DFT code", "energy_above_hull_meV_per_atom": 16, "magnetic_order": "none"}, "run_times": {"this_property": ["Our DFT code, r²SCAN single point with Bader charges (10 atoms, 6×6×6 k-mesh): 27 s on 4 vCPUs (Intel Xeon)."]}}